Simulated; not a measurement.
{"formula": "Pd8Au2Se", "space_group": "Imm2", "property": "optical response and colour of a metal", "method": {"name": "r²SCAN", "program": "dft", "known_error": "In our tests on 21 metals, its reflectance near 633 nm missed the measured one by 4 percentage points in the median, but by 19 to 28 in copper, TiN and AuAl₂, and in an earlier test by 38 in VN."}, "notes": ["The spectrum is that of independent particles, without local fields or spin–orbit coupling. The free electrons' damping isn't calculated, but taken as 0.1 eV. The transitions between bands are smeared by 0.1 eV, and their lifetimes, which would smooth peaks and dips, are left out.", "A reflectance is a flat surface's at normal incidence, and the colour is that of its mirror reflection in daylight. They and ε are means over polarisations. The film is free-standing and has that mean ε, and the sunlight is AM1.5G. The sphere is far smaller than the wavelength, and a value for a range is a mean over photon energy.", "The lowest plasmon is taken as the first energy at which ε₁ rises through zero with an ε₂ under 2, or under 5 if that zero is sharp. The strongest peak of energy loss can lie far higher. Over 8 eV ε₁ often grazes zero, so the plasmon can be many eV wide, and another zero could have counted. Its energy hasn't been tested against measurement."], "values": {"unscreened_plasma_energy_of_free_electrons_eV": 3.08, "least_unscreened_plasma_energy_over_polarisations_eV": 2.54, "polarisation_of_plasmon_and_onset": "along a", "lowest_plasmon_eV": 21.8, "interband_onset_eV": null, "reflectance_percent": {"450 nm": 55, "550 nm": 57, "633 nm": 62, "650 nm": 62}, "permittivity_at_633_nm": {"ε1": -7.6, "ε2": 19}, "interband_ε2": {"0.5 eV": 101, "0.75 eV": 74, "1 eV": 49, "1.25 eV": 35, "1.5 eV": 29, "2 eV": 18, "3 eV": 11, "5 eV": 4.8}, "plasmonic_quality_−ε1/ε2_at_633_nm": 0.4, "colour_CIELAB": {"L*": 81, "a*": 2, "b*": 3, "C*": 3}, "sunlight_absorbed_by_an_opaque_piece_percent": 36, "daylight_through_a_10_nm_film_percent": 26, "width_of_hyperbolic_range_eV": 0.0, "absorption_of_a_small_sphere_in_water_um2_per_um3": {"400 to 700 nm": 18, "700 to 1350 nm": 4.2}, "mean_interband_ε2_from_800_to_2500_nm": 54}, "structure": {"cell": {"a": 5.68, "b": 13.319, "c": 4.702}, "sites": [["Pd", "4c", 0.2584, 0, 0], ["Pd", "4d", 0, 0.1853, 0.0295], ["Pd", "8e", 0.2435, 0.3648, 0.0339], ["Au", "4d", 0, 0.3159, 0.5322], ["Se", "2a", 0, 0, 0.41]], "relaxed_in": "r²SCAN", "starting_structure": "a calculated one from the Alexandria database"}, "ground_state": {"method": "r²SCAN", "program": "dft", "energy_above_hull_meV_per_atom": 42, "magnetic_order": "none"}, "notes_on_the_results": {"notes": ["The free electrons' plasma energy is 3.08 eV (3.3 along a, 3.3 along b and 2.5 along c). The plasmon is given for light polarised along a, where the crystal conducts best. That polarisation's ε₁ first rises through zero at 6.37 eV, but with an ε₂ of 3.2 that is too damped to count as a plasmon. With such a loss a zero counts only if its width is under a fifth of its energy, and this one's width is 2.96 eV. The lowest zero that is sharp, or has little loss, is the plasmon at 21.80 eV.", "For light polarised along a, the ε₂ of the transitions between bands is already over 1 at 0.3 eV, the lowest energy that is looked at, so no onset is given. A clear window, in which it stays under 1 just above the plasmon, is looked for only where the plasmon lies under 5 eV.", "At 633 nm, depending on the polarisation, it reflects 64% along a, 61% along b and 60% along c, a contrast of 3 points by the unrounded values.", "The absorption of a small sphere of it in water has no strong, clear peak between 0.5 and 5 eV, but rises to 95 μm² per μm³ by 5 eV. The sphere's plasmon needs ε₁ near −3.5 and a small ε₂.", "From 0.3 eV, the lowest energy that is looked at, to 0.56 eV, ε₁ is negative for one polarisation and positive for another, and that is the widest of several such stretches. But to count as hyperbolic it has to be larger in size than ε₂ in both, and no such range is 0.05 eV wide. Within that stretch it comes nearest at 0.33 eV, where ε is −37 + 219i along a, −47 + 192i along b and 37 + 147i along c."]}, "run_times": {"this_property": ["r²SCAN single point with independent-particle optics (11 atoms, 320 k-points, 160-point k-mesh for the optics, 194 bands, k·p interpolation between the k-points): 5.8 min on 4 vCPUs (Intel Xeon)."]}}